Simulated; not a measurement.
{"formula": "ZnSnAs2", "space_group": "I-42d", "property": "the elastic constants, and the bulk, shear and Young's moduli", "method": {"name": "small strains, starting from the crystal as relaxed in PBEsol", "program": "our DFT code", "run_in": "PBEsol", "as_run": ["Our DFT code strained the relaxed crystal, in PBEsol."], "in_general": "The cell is strained slightly along each independent direction, its atoms are relaxed, and the elastic constants are read from the stresses, in the ground state's own method and magnetic order. The moduli are Hill's means for a dense polycrystal at 0 K. They say how a perfect crystal gives at first, and nothing of when it yields or breaks. Our DFT code, VASP or ABINIT gives the forces and stresses, and our own scripts fit the constants to them. Outside our DFT code they also relax the atoms, and they correct VASP's stress for its cutoff."}, "notes": ["Our DFT code strained the relaxed crystal, in PBEsol."], "values": {"bulk_modulus_in_GPa": 61, "shear_modulus_in_GPa": 32, "Young's_modulus_in_GPa": 83}, "structure": {"cell": {"a": 5.842, "c": 11.727}, "sites": [["Zn", "4a", 0, 0, 0], ["Sn", "4b", 0, 0, 0.5], ["As", "8d", 0.2243, 0.25, 0.125]], "relaxed_in": "PBEsol", "starting_structure": "a measured one from the Crystallography Open Database"}, "notes_on_the_results": {"notes": ["Elastic constants in GPa (atoms relaxed under strains of about 2%, x along a and y in the plane of a and b): C₁₁ = 88.8, C₁₂ = 47.0, C₁₃ = 46.6, C₃₃ = 90.9, C₄₄ = 42.9, C₆₆ = 43.0.", "A polycrystal, by Hill's mean: bulk modulus 61.0 GPa, shear modulus 32.4 GPa, Young's modulus 82.7 GPa, Poisson's ratio 0.27."]}, "run_times": {"this_calculation": ["Our DFT code, PBEsol relaxation in a fixed cell for the elastic constants, 4 runs (8 atoms, 12×12×12 k-mesh): from 1.9 min to 3.0 min (both of those: 6 steps) on 16 vCPUs, summing to 9.7 min."]}}